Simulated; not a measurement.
{"formula": "Ti5Co", "space_group": "Cmcm", "property": "orbital make-up of the electronic states", "method": {"name": "r²SCAN, with Löwdin's projections of the states", "program": "our DFT code", "known_error": "In our tests on 61 crystals, our DFT code and VASP agreed within 0.05 eV on a centre and 1 point on a share nine times in ten, but another choice of orbitals often changes a share by 10 to 60% of itself, and typically moves a centre by 0.1 eV, or by 0.3 for an early metal's d and 0.7 for a metal's p."}, "notes": ["Our DFT code projects the states on free atoms' orbitals, made orthogonal by Löwdin's method, and our own script averages over energy, so counts and shares are approximate.", "A shell's centre is the mean energy of the middle 80% of its filled states, over all its element's atoms, and its marks are the means around their 10% and 90% points. Its count includes its share of the bonds, so a formally empty shell has one too.", "Energies are from the Fermi level, and states are counted down to −12 eV, or −17 for Ti 3d. A shell may have gaps between its marks, so its centre is a mean and needn't be a level. Weight in a distant band can pull a mark far out, and the centre too.", "Densities of states are of both spins, and are converged to about 5%, except beside narrow peaks and in dips. Those at the Fermi level are averaged over about 0.1 eV, so beside a steep edge they take in its tail.", "The rest of the states lies in shells that aren't named, such as most elements' outer s, or in no orbital, as between the atoms. Most metals' empty p shells aren't projected on, so their neighbours' counts and shares take in part of that weight.", "The remaining notes are on the crystal's structure and ground state.", "r²SCAN puts the magnetic metals Cr, Fe and Co too low in energy beside many of their compounds, so one that has been made can seem unstable, most of all where that element is among its competing phases."], "values": {"filled_shells": {"Ti 3d": {"electrons_per_atom": 3.0, "centre_eV": -1.26, "lower_mark_eV": -2.9, "upper_mark_eV": -0.3}, "Co 3d": {"electrons_per_atom": 7.9, "centre_eV": -2.07, "lower_mark_eV": -2.9, "upper_mark_eV": -1.1}}, "states_at_the_fermi_level_per_eV_per_atom": 1.09, "mean_states_per_eV_per_atom_in_ranges_from_the_fermi_level": {"−1.5 to 0 eV": 1.36, "−0.3 to 0 eV": 1.06, "0 to 0.3 eV": 1.27, "0 to 1.5 eV": 1.15}, "shares_at_the_fermi_level_percent": {"Ti 3d": 79, "Co 3d": 6, "the rest": 16}, "states_at_the_fermi_level_per_eV_per_atom_of_its_element": {"Ti 3d": 1.03, "Co 3d": 0.37}}, "structure": {"cell": {"a": 5.442, "b": 8.091, "c": 8.665}, "sites": [["Ti", "4a", 0, 0, 0], ["Ti", "8f", 0, 0.3434, 0.0617], ["Ti", "8g", 0.2374, 0.611, 0.25], ["Co", "4c", 0, 0.8582, 0.25]], "relaxed_in": "r²SCAN", "starting_structure": "a calculated one from the Open Quantum Materials Database"}, "ground_state": {"method": "r²SCAN", "program": "our DFT code", "energy_above_hull_meV_per_atom": 93, "magnetic_order": "none"}, "notes_on_the_results": {"notes": ["Within 1.5 eV of the Fermi level the density of states, per eV and atom and averaged over about 0.1 eV, is highest (1.90) at −0.65 eV. It stays above half of that from −2.98 to +0.28 eV, which reaches beyond those 1.5 eV. Within 1.5 eV of the Fermi level it is lowest (0.64) at +0.50 eV."]}, "run_times": {"this_property": ["Our DFT code, r²SCAN single point with density of states (12 atoms, 256 k-points, 1,800-point k-mesh for the density of states): 37 s on 16 vCPUs (AMD EPYC)."]}}